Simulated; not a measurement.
{"formula": "LiBBr4", "space_group": "P-42c", "property": "orbital make-up of the electronic states", "method": {"name": "r²SCAN+rVV10, with Löwdin's projections of the states", "program": "our DFT code", "known_error": "In our tests on 61 crystals, our DFT code and VASP agreed within 0.05 eV on a centre and 1 point on a share nine times in ten, but another choice of orbitals often changes a share by 10 to 60% of itself, and typically moves a centre by 0.1 eV, or by 0.3 for an early metal's d and 0.7 for a metal's p."}, "notes": ["Our DFT code projects the states on free atoms' orbitals, made orthogonal by Löwdin's method, and our own script averages over energy, so counts and shares are approximate.", "A shell's centre is the mean energy of the middle 80% of its filled states, over all its element's atoms, and its marks are the means around their 10% and 90% points. Its count includes its share of the bonds, so a formally empty shell has one too.", "Energies are from the valence-band top, and states are counted down to −17 eV. A shell may have gaps between its marks, so its centre is a mean and needn't be a level. Weight in a distant band can pull a mark far out, and the centre too.", "The shares of the highest filled and the lowest empty state are means over any states that are degenerate with them. Those within 0.3 eV can differ, since a flatter band nearby can outweigh that state.", "These states are calculated without spin–orbit coupling, which would split Br 4p.", "The remaining notes are on the crystal's structure and ground state.", "The gap of a halide in r²SCAN+rVV10 is typically 25 to 35% too narrow, by our tests."], "caution": "Some of these results are doubtful; see the notes after them.", "structure": {"cell": {"a": 5.854, "c": 9.522}, "sites": [["Li", "2e", 0, 0, 0], ["B", "2b", 0.5, 0, 0.25], ["Br", "8n", 0.2107, 0.3056, 0.6306]], "relaxed_in": "r²SCAN+rVV10", "starting_structure": "a calculated one, made by putting other elements into a structure from the Materials Project or the Crystallography Open Database and relaxing it with the learned potential PET-OMat"}, "values": {"filled_shells": {"B 2p": {"electrons_per_atom": 2.2, "centre_eV": null, "lower_mark_eV": null, "upper_mark_eV": -3.3}, "Br 4p": {"electrons_per_atom": 5.2, "centre_eV": -1.67, "lower_mark_eV": -4.5, "upper_mark_eV": -0.3}}, "shares_within_0.3_eV_of_the_valence_band_top_percent": {"Br 4p": 99}, "shares_within_0.3_eV_of_the_conduction_band_bottom_percent": {"Br 4p": 34, "B 2p": 4, "the rest": 62}, "shares_of_the_highest_filled_state_percent": {"Br 4p": 99}, "shares_of_the_lowest_empty_state_percent": {"Br 4p": 35, "the rest": 65}}, "ground_state": {"method": "r²SCAN+rVV10", "program": "our DFT code", "energy_above_hull_meV_per_atom": 32, "magnetic_order": "none"}, "notes_on_the_results": {"notes": ["Part of B 2p lies far down, among the s bands, which pull its lower mark down to −14.1 eV, and can pull its centre too, which comes out at −6.29 eV, so neither is given as a value.", "The rest of the states lies in shells that aren't named, such as most elements' outer s, or in no orbital, as between the atoms. At the conduction-band bottom it is so large that the named shells are a poor description. Most metals' empty p shells aren't projected on, so their neighbours' counts and shares take in part of that weight."]}, "run_times": {"this_property": ["Our DFT code, r²SCAN+rVV10 single point with density of states (12 atoms, 75 k-points, 600-point k-mesh for the density of states): 11 s on 16 vCPUs (AMD EPYC)."]}}